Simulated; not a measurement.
{"formula": "Pb2B2O5", "space_group": "P1", "property": "dielectric response", "method": {"name": "r²SCAN perturbation theory, at 0 K", "program": "dft", "known_error": "In our tests of r²SCAN on salts of Pb or Bi, without spin–orbit coupling, the static permittivity was typically 17% from the measured one and up to 68% (12 crystals), and no electronic permittivity under 10 was compared with a measurement."}, "notes": ["r²SCAN can greatly overstate the polar distortion of a salt of Pb or Bi, and the frequencies and the static permittivity may then be well off.", "The indices and the reflectance, at normal incidence, hold well below the gap and above the vibrations, and the polarisability is by Clausius and Mossotti's relation. A single permittivity is a mean over directions, and the single index and the reflectance follow from the mean electronic permittivity. The principal indices are listed lowest first, and the birefringence is their spread.", "Tensors have x along a and y in the plane of a and b, and a Born tensor is that of the atom at its site's listed position, with a row for each direction of the field. An element's sites are numbered in the structure's order.", "The listed frequencies are harmonic, at Γ and transverse, with each degenerate set given once. Stability away from Γ wasn't calculated.", "The static permittivity is for a cell that keeps its shape, so it leaves out any part from a piezoelectric strain.", "The remaining notes are on the crystal's structure and ground state.", "The gap in r²SCAN is typically 20 to 30% too narrow, by our tests.", "With spin–orbit coupling a gap in r²SCAN is usually too narrow, so it needn't be nearer the real one than the gap without."], "values": {"static_permittivity": 13.5, "electronic_permittivity": 4.17, "ionic_permittivity": 9.34, "refractive_index": 2.04, "principal_refractive_indices": [2.0, 2.047, 2.076], "birefringence": 0.076, "reflectance_below_the_gap": 0.117, "electronic_polarisability_Å3_per_formula_unit": 14.9, "static_permittivity_tensor": [[14.9, 0.2, -1.1], [0.2, 10.8, 0.2], [-1.1, 0.2, 14.7]], "electronic_permittivity_tensor": [[4.04, -0.04, 0.09], [-0.04, 4.21, -0.04], [0.09, -0.04, 4.25]], "born_charges_e": [{"site": "Pb1", "mean": 2.77, "tensor": [[2.59, 0.25, 0.45], [0.51, 3.04, 0.45], [0.46, 0.21, 2.69]]}, {"site": "Pb2", "mean": 2.89, "tensor": [[2.55, -0.08, -0.13], [-0.17, 2.69, -0.27], [-0.17, -0.34, 3.43]]}, {"site": "Pb3", "mean": 3.09, "tensor": [[3.43, 0.38, 0.11], [0.43, 2.75, 0.04], [0.1, 0.01, 3.1]]}, {"site": "Pb4", "mean": 3.1, "tensor": [[2.97, -0.12, 0.07], [-0.21, 3.0, -0.01], [0.15, 0.06, 3.33]]}, {"site": "Pb5", "mean": 2.86, "tensor": [[2.63, -0.27, 0.01], [-0.25, 2.85, -0.16], [-0.03, -0.39, 3.1]]}, {"site": "Pb6", "mean": 2.78, "tensor": [[2.77, -0.14, -0.04], [-0.44, 2.68, 0.24], [-0.14, 0.3, 2.89]]}, {"site": "B1", "mean": 2.41, "tensor": [[0.87, -0.63, 0.73], [-0.76, 3.88, 0.12], [0.85, 0.49, 2.47]]}, {"site": "B2", "mean": 2.48, "tensor": [[2.85, 0.33, 0.2], [0.34, 2.18, -0.37], [-0.14, 0.13, 2.42]]}, {"site": "B3", "mean": 2.63, "tensor": [[3.03, -0.12, -0.32], [0.13, 2.06, 0.29], [0.08, -0.05, 2.81]]}, {"site": "B4", "mean": 2.35, "tensor": [[0.92, 0.6, 0.37], [0.86, 3.77, -0.29], [0.41, -0.3, 2.35]]}, {"site": "B5", "mean": 2.59, "tensor": [[2.52, -0.33, -0.06], [-0.29, 2.63, 0.56], [-0.56, 0.21, 2.62]]}, {"site": "B6", "mean": 2.64, "tensor": [[3.06, -0.31, 0.07], [-0.06, 2.26, 0.01], [0.44, 0.14, 2.59]]}, {"site": "O1", "mean": -2.29, "tensor": [[-2.19, -0.25, 0.39], [-0.05, -2.78, -0.4], [0.37, -0.56, -1.9]]}, {"site": "O2", "mean": -2.23, "tensor": [[-2.0, -0.55, -0.25], [-0.57, -1.76, 0.26], [-0.25, 0.29, -2.92]]}, {"site": "O3", "mean": -2.02, "tensor": [[-1.25, 0.13, -0.13], [0.06, -2.64, -0.68], [-0.21, -0.69, -2.18]]}, {"site": "O4", "mean": -2.04, "tensor": [[-1.46, 0.42, -0.33], [0.32, -2.41, 0.59], [-0.43, 0.39, -2.26]]}, {"site": "O5", "mean": -2.16, "tensor": [[-2.21, 0.53, -0.11], [0.42, -1.9, -0.41], [-0.24, -0.3, -2.38]]}, {"site": "O6", "mean": -2.16, "tensor": [[-2.29, 0.78, 0.15], [0.65, -1.97, 0.27], [0.31, 0.14, -2.23]]}, {"site": "O7", "mean": -2.09, "tensor": [[-2.43, 0.72, -0.4], [0.52, -2.07, -0.43], [-0.41, -0.48, -1.78]]}, {"site": "O8", "mean": -2.01, "tensor": [[-1.24, -0.16, 0.02], [-0.24, -2.17, 0.61], [0.19, 0.61, -2.61]]}, {"site": "O9", "mean": -2.25, "tensor": [[-1.96, 0.05, -0.45], [-0.11, -2.96, 0.34], [-0.32, 0.31, -1.84]]}, {"site": "O10", "mean": -2.07, "tensor": [[-1.44, -0.69, -0.53], [-0.83, -2.73, -0.49], [-0.62, -0.4, -2.05]]}, {"site": "O11", "mean": -1.99, "tensor": [[-1.85, -0.49, -0.01], [-0.57, -1.57, -0.02], [0.04, 0.08, -2.55]]}, {"site": "O12", "mean": -2.29, "tensor": [[-2.67, -0.39, 0.09], [-0.34, -2.03, 0.06], [0.03, 0.19, -2.18]]}, {"site": "O13", "mean": -2.17, "tensor": [[-2.61, 0.06, 0.01], [0.13, -1.75, -0.62], [0.16, -0.51, -2.15]]}, {"site": "O14", "mean": -2.52, "tensor": [[-2.75, -0.13, 0.16], [-0.06, -1.94, 0.08], [-0.08, 0.37, -2.87]]}, {"site": "O15", "mean": -2.28, "tensor": [[-1.85, 0.42, -0.06], [0.57, -3.1, 0.23], [0, 0.08, -1.88]]}], "infrared_active_frequencies_cm-1": [41, 47, 53, 56, 63, 70, 72, 81, 84, 94, 97, 99, 108, 110, 116, 131, 135, 149, 151, 162, 176, 197, 203, 206, 227, 235, 260, 271, 299, 306, 333, 348, 357, 363, 375, 402, 415, 417, 442, 449, 460, 478, 489, 504, 539, 552, 568, 585, 604, 632, 644, 667, 691, 701, 709, 712, 726, 748, 767, 832, 850, 869, 880, 886, 904, 910, 940, 958, 983, 991, 1020, 1030, 1046, 1078, 1258, 1269, 1315, 1336], "permittivity_that_each_adds": [0.05, 0.31, 0.28, 0.4, 0.08, 0.47, 0.2, 0.45, 0.02, 0.1, 0.1, 0.04, 0.11, 0.22, 0.34, 0.47, 1.19, 0.07, 0.41, 0.92, 0.14, 0.05, 0.47, 0.26, 0.17, 0.04, 0.1, 0.02, 0.08, 0.09, 0.05, 0.07, 0.1, 0.0, 0.07, 0.08, 0.03, 0.15, 0.01, 0.02, 0.03, 0.0, 0.01, 0.01, 0.0, 0.02, 0.0, 0.0, 0.03, 0.01, 0.01, 0.01, 0.0, 0.01, 0.03, 0.02, 0.0, 0.01, 0.0, 0.01, 0.01, 0.02, 0.02, 0.13, 0.13, 0.02, 0.09, 0.14, 0.01, 0.04, 0.03, 0.04, 0.02, 0.01, 0.04, 0.04, 0.01, 0.08], "other_optical_frequencies_cm-1": [], "highest_polar_longitudinal_frequency_cm-1": 1381}, "structure": {"cell": {"a": 6.999, "b": 7.243, "c": 7.843, "alpha": 76.39, "beta": 76.63, "gamma": 73.66}, "sites": [["Pb", "1a", 0, 0, 0], ["Pb", "1a", 0.0168, 0.0841, 0.4871], ["Pb", "1a", 0.1926, 0.5564, 0.328], ["Pb", "1a", 0.566, 0.9541, 0.8559], ["Pb", "1a", 0.6642, 0.4707, 0.6621], ["Pb", "1a", 0.7514, 0.4872, 0.1711], ["B", "1a", 0.0431, 0.6396, 0.7983], ["B", "1a", 0.1895, 0.3099, 0.6991], ["B", "1a", 0.2023, 0.3453, 0.0069], ["B", "1a", 0.4906, 0.8596, 0.3942], ["B", "1a", 0.5234, 0.1634, 0.1583], ["B", "1a", 0.53, 0.1572, 0.4825], ["O", "1a", 0.0334, 0.2586, 0.0983], ["O", "1a", 0.0455, 0.1889, 0.7305], ["O", "1a", 0.0782, 0.5215, 0.6735], ["O", "1a", 0.117, 0.562, 0.9557], ["O", "1a", 0.305, 0.266, 0.8427], ["O", "1a", 0.3255, 0.2877, 0.5236], ["O", "1a", 0.3445, 0.3235, 0.1262], ["O", "1a", 0.4699, 0.9702, 0.2272], ["O", "1a", 0.4866, 0.6675, 0.4335], ["O", "1a", 0.5153, 0.9504, 0.5223], ["O", "1a", 0.614, 0.2102, 0.2933], ["O", "1a", 0.6627, 0.1712, 0.5965], ["O", "1a", 0.6709, 0.1463, 0.9938], ["O", "1a", 0.9023, 0.4318, 0.407], ["O", "1a", 0.9314, 0.8271, 0.7695]], "relaxed_in": "r²SCAN", "starting_structure": "a calculated one from the Materials Project"}, "ground_state": {"method": "r²SCAN", "program": "dft", "energy_above_hull_meV_per_atom": 0, "magnetic_order": "none"}, "notes_on_the_results": {"notes": ["Of the 9.34 that the ions add to the mean permittivity, 1.19 comes from the vibration at 135 cm⁻¹ (kinetic energy 67% O, 20% Pb and 13% B) and 0.92 from that at 162 cm⁻¹ (72% O and 18% Pb). The lowest vibration that adds 0.1 or more is at 47 cm⁻¹ (95% Pb), and adds 0.31. The polar vibrations' mean frequency, weighted by what each adds and taken over inverse squares, is 104 cm⁻¹.", "The lowest optical vibration's kinetic energy is 93% Pb, and the highest one's 75% B and 25% O."]}, "run_times": {"this_property": ["r²SCAN DFPT Γ-point phonons, permittivity and Born charges with their ground state (27 atoms, 36 k-points, further k-points of its own for the field's response): 1.8 min on 16 vCPUs (AMD EPYC)."]}}